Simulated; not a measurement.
{"formula": "Li2Cr2SnO6", "space_group": "Cmce", "property": "magnetic ground state among collinear orders", "method": {"name": "r²SCAN+U (U = 1 eV on Cr)", "program": "dft", "known_error": "On oxides and halides with a U in our tests, it told rightly whether a magnet has a net moment or is an antiferromagnet in 158 of 184, missed measured ordered moments by 0.3 μB on average, and gave an order to 10 of 11 that really have none. Its competing phases and elements may have used any of our builds. Put on one zero, their energies agreed within 0.13 meV per atom in nine of ten, but about one magnetic run in fifty ended in another state."}, "notes": ["The moments are spins alone, and a site's is that within a sphere whose radius is about 0.4 of its atom's shortest bond.", "The values with spin–orbit coupling rest on a further run, with no atom moved and the spins started along c. All the others leave it out.", "In our tests on oxides, the gap in r²SCAN with a U missed measured ones by 0.5 eV on average, and was about as often too wide as too narrow."], "caution": "Some of these results are doubtful; see the notes after them.", "structure": {"cell": {"a": 9.081, "b": 5.18, "c": 10.059}, "sites": [["Li", "8e", 0.25, 0.0995, 0.25], ["Cr", "8d", 0.3363, 0, 0], ["Sn", "4a", 0, 0, 0], ["O", "8f", 0, 0.1605, 0.5999], ["O", "16g", 0.1757, 0.1675, 0.893]], "relaxed_in": "r²SCAN+U (U = 1 eV on Cr)", "starting_structure": "a calculated one from the Alexandria database"}, "values": {"magnetic_order": "antiferromagnetic", "kind_of_order_is_decided_in_this_method": true, "net_moment_μB_per_formula_unit": 0.0, "site_moments_μB": {"Cr": [2.43, -2.43]}, "with_spin_orbit": {"sizes_of_spin_moments_μB": {"Cr": 2.43}}, "without_it_on_the_same_k_points": {"sizes_of_spin_moments_μB": {"Cr": 2.43}}, "list_of_orders": [{"order": "the ground state's order (spins opposed in none of the Cr–Cr pairs at 2.97 Å, half at 3.03 Å and half at 5.27 Å)", "energy_meV_per_magnetic_atom": -1.1}, {"order": "parallel spins", "energy_meV_per_magnetic_atom": 0}, {"order": "spins opposed in none of the Cr–Cr pairs at 2.97 Å, none at 3.03 Å and half at 5.27 Å", "energy_meV_per_magnetic_atom": 0.1}, {"order": "spins opposed in none of the Cr–Cr pairs at 2.97 Å, none at 3.03 Å and all at 5.27 Å", "energy_meV_per_magnetic_atom": 0.2}, {"order": "spins opposed in all of the Cr–Cr pairs at 2.97 Å, none at 3.03 Å and none at 5.27 Å", "energy_meV_per_magnetic_atom": 0.6}]}, "ground_state": {"method": "r²SCAN+U", "program": "dft", "energy_above_hull_meV_per_atom": 106}, "notes_on_the_results": {"notes": ["By their coarse meshes of k-points, the list's energies can be several meV off.", "Spins are parallel out to 2.97 Å, and opposed in half of the Cr–Cr pairs at 3.03 Å. The spins form (111) layers 1.3 to 2.8 Å apart, two up and two down.", "This is the lowest state found from 16 collinear starts. The list's distances and energies, per Cr, are from rougher runs with fewer k-points, on the structure relaxed from parallel spins. With the two compared states relaxed and with the full k-points, this state lies 1.8 meV per Cr below parallel spins. The list leaves out further states, from +0.6 up."]}}